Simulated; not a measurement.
{"material": "amorphous B₀.₇Hf₀.₃O₁N₀.₄₃ on monolayer MoS₂", "family": "amorphous insulators on monolayer channels", "design": {"channel": "MoS2", "host": "B", "guest": "Hf", "share": 0.3, "nitrogen": 0.3}, "what": "one periodic stack of amorphous B₀.₇Hf₀.₃O₁N₀.₄₃ and monolayer MoS₂, with two interfaces", "formula": "Hf17Mo12B39H8N25O59S24", "method": "A stack is periodic, with one perfect trigonal prismatic sheet of 12 formula units between the two faces of a film of the insulator. The film was melted and quenched alone by the learned potential PET-MAD, with every mass set to 25 u, and four hydrogens on each face, which extra anions balance (two H₂O in an oxide). Restraints kept it within 21 Å, the anions apart, and each hydrogen on an anion near its face. That potential, with D3's dispersion, laid the sheet on the film and set the stack's height. Then r²SCAN+rVV10 relaxed its atoms for up to about eight steps at Γ, and r²SCAN at one other k-point lined up the sheet and the film's middle by the potentials at their atoms. The insulator's edges are medians over 6 cells of the glass alone, which PET-MAD quenched and r²SCAN relaxed. They are from PBE0 with 1/ε∞ of exact exchange, in one snapshot of PET-MAD's zero-point and 300 K vibrations. The sheet is cut from the 2H crystal, as r²SCAN+rVV10 relaxes that. Its edges are the free sheet's in HSE06, each moved as spin–orbit coupling moves r²SCAN's. The code is our DFT code, but for the crystal, the spin–orbit shifts and the glass's ε∞, which are VASP's.", "check_against_measurements": {"summary": "This method failed its check, against 20 barriers for holes by photoemission on MoS₂ and WS₂ of one or more layers. A change of insulator was 1.31 eV off (root mean square), where 0.5 was allowed and predicting no change gives 1.28. The values were 1.0 eV off, and the worst, one each of TiO₂ and ZnO, 2.5 eV. Three changes of channel on silica were 0.95 eV off, against 0.57. Six conduction edges by internal photoemission were from 0.4 eV too low to 1.4 eV too high. These figures are from before hydrogen was tethered to the anions in the melt. The channel's gap, which the barrier for electrons subtracts, is unchecked, as are the density, the permittivity and the bonds.", "properties": {}}, "caveats": ["The barriers rest on the dipoles of the film's faces, which the potential and the assumed amount of hydrogen set, and the standard errors leave that out. The potential feels no long-range field, and nothing keeps a film unpolarised. So a stack's barriers are for the film's middle, between faces whose own can differ by 2 eV. An insulator that is grown on a sheet may meet it quite differently, and its screening of the sheet's gap isn't included.", "A stack has a gap if r²SCAN gives it over 0.3 eV at its one k-point. The others are averaged in, and the mean is unsound if they are the majority.", "By our own rule, a cell is partly crystallised if its cations' strongest Bragg peak is over half a perfect crystal's. Glassy ones have 0.15 to 0.4 of it, and some lie between.", "The hybrid's gaps of these glasses can miss those of real films by about 2 eV either way. Silica's is 9.9 eV against a measured 8.9 (Afanas'ev and Stesmans, 2000).", "The quick quench leaves defects in some films, such as molecules of water, or silicon with under four anions."], "this_stack": {"electron_barrier_ev": 1.948, "hole_barrier_ev": 2.391, "r2scan_gap_at_one_k_point_ev": 2.108}, "mean_of_all_stacks": {"electron_barrier_ev": 2.677, "hole_barrier_ev": 1.661, "percent_with_a_gap": 100.0}, "partly_crystallised": false, "strongest_bragg_peak_of_the_cations": 0.128, "closest_pair_across_without_hydrogen": {"atoms": "S–O", "angstrom": 3.06}, "hydrogens_on_no_anion": 0, "oxygens_with_two_or_more_hydrogens": 0, "quench_ps": 15.3, "structure_from_learned_potential": {"lattice_angstrom": [[11.0, 0.0, 0.0], [-5.5, 9.526, 0.0], [0.0, 0.0, 25.575]], "sites_fractional": [["Mo", 0.1727, 0.6763, 0.0579], ["S", 0.8384, 0.3437, 0.9974], ["S", 0.841, 0.3449, 0.1183], ["Mo", 0.3399, 0.0106, 0.0579], ["S", 0.0056, 0.6767, 0.997], ["S", 0.0055, 0.6765, 0.1187], ["Mo", 0.1729, 0.1775, 0.0576], ["S", 0.8383, 0.8428, 0.9973], ["S", 0.838, 0.8427, 0.1187], ["Mo", 0.3391, 0.51, 0.0581], ["S", 0.0055, 0.1763, 0.9969], ["S", 0.0064, 0.1775, 0.1181], ["Mo", 0.5062, 0.8435, 0.0587], ["S", 0.1733, 0.5103, 0.9969], ["S", 0.172, 0.5096, 0.1186], ["Mo", 0.5055, 0.3436, 0.0584], ["S", 0.1728, 0.0103, 0.997], ["S", 0.173, 0.0115, 0.1181], ["Mo", 0.6714, 0.6763, 0.0584], ["S", 0.3395, 0.3436, 0.9973], ["S", 0.3385, 0.3436, 0.1189], ["Mo", 0.8387, 0.0098, 0.0581], ["S", 0.5061, 0.6774, 0.9979], ["S", 0.5051, 0.6764, 0.1193], ["Mo", 0.6729, 0.1771, 0.0585], ["S", 0.3407, 0.8439, 0.9974], ["S", 0.3389, 0.8437, 0.119], ["Mo", 0.8384, 0.51, 0.0579], ["S", 0.5068, 0.1778, 0.9975], ["S", 0.5056, 0.1773, 0.1191], ["Mo", 0.0052, 0.8432, 0.0579], ["S", 0.671, 0.5107, 0.9976], ["S", 0.6722, 0.5101, 0.1192], ["Mo", 0.0061, 0.3436, 0.0574], ["S", 0.6719, 0.0105, 0.9982], ["S", 0.673, 0.0105, 0.1195], ["B", 0.5576, 0.5247, 0.5222], ["N", 0.7926, 0.8258, 0.6673], ["N", 0.4805, 0.2639, 0.3671], ["O", 0.3087, 0.1832, 0.7709], ["O", 0.6148, 0.3618, 0.7803], ["O", 0.1373, 0.8476, 0.2264], ["O", 0.2603, 0.3788, 0.3201], ["B", 0.9226, 0.0272, 0.4468], ["N", 0.8586, 0.7228, 0.8168], ["O", 0.1741, 0.9412, 0.7943], ["B", 0.5233, 0.2572, 0.4209], ["O", 0.0089, 0.2101, 0.6974], ["B", 0.0009, 0.0735, 0.2361], ["O", 0.4887, 0.8014, 0.408], ["Hf", 0.7882, 0.651, 0.3283], ["Hf", 0.1714, 0.3737, 0.6434], ["N", 0.2602, 0.5466, 0.8375], ["O", 0.9077, 0.2516, 0.5235], ["O", 0.4068, 0.1681, 0.2676], ["O", 0.738, 0.0109, 0.348], ["N", 0.777, 0.9306, 0.4312], ["O", 0.101, 0.3953, 0.7614], ["B", 0.7962, 0.6536, 0.5406], ["O", 0.9973, 0.9525, 0.222], ["B", 0.3926, 0.5749, 0.8653], ["O", 0.3048, 0.5563, 0.6122], ["O", 0.7786, 0.3069, 0.7442], ["B", 0.3209, 0.9983, 0.4595], ["O", 0.9439, 0.5052, 0.5842], ["O", 0.8035, 0.3268, 0.3374], ["O", 0.9854, 0.874, 0.6142], ["B", 0.7938, 0.9396, 0.3741], ["O", 0.8384, 0.4202, 0.5034], ["N", 0.146, 0.6933, 0.746], ["B", 0.8058, 0.2852, 0.5165], ["B", 0.3086, 0.6937, 0.8568], ["O", 0.88, 0.0783, 0.2405], ["N", 0.9233, 0.9672, 0.8434], ["N", 0.7157, 0.2366, 0.2408], ["O", 0.3555, 0.9683, 0.4102], ["Hf", 0.0147, 0.0076, 0.673], ["N", 0.4476, 0.4883, 0.8789], ["N", 0.2095, 0.1421, 0.5331], ["O", 0.9243, 0.9376, 0.7491], ["O", 0.4258, 0.7988, 0.5884], ["O", 0.2985, 0.3816, 0.7904], ["B", 0.412, 0.3969, 0.4548], ["N", 0.8298, 0.2166, 0.8769], ["B", 0.8475, 0.7795, 0.6234], ["O", 0.3252, 0.3886, 0.4148], ["B", 0.5261, 0.9436, 0.6862], ["B", 0.308, 0.6786, 0.6007], ["B", 0.9066, 0.5316, 0.5358], ["O", 0.8672, 0.6016, 0.7133], ["O", 0.5907, 0.5791, 0.7655], ["O", 0.0189, 0.4529, 0.3844], ["B", 0.2209, 0.0358, 0.7563], ["N", 0.4506, 0.7245, 0.872], ["Hf", 0.786, 0.7123, 0.7383], ["Hf", 0.4787, 0.3983, 0.7231], ["B", 0.5511, 0.8213, 0.5672], ["Hf", 0.8124, 0.1666, 0.2898], ["B", 0.0045, 0.9515, 0.3444], ["Hf", 0.6174, 0.2921, 0.2969], ["O", 0.6631, 0.9603, 0.8789], ["N", 0.6221, 0.4818, 0.2946], ["O", 0.1861, 0.9776, 0.4633], ["B", 0.2266, 0.2389, 0.7857], ["N", 0.4766, 0.3142, 0.4641], ["Hf", 0.7656, 0.3347, 0.8369], ["B", 0.5673, 0.137, 0.4869], ["Hf", 0.9699, 0.5022, 0.7308], ["N", 0.1335, 0.1993, 0.2493], ["N", 0.2298, 0.761, 0.8637], ["B", 0.975, 0.0201, 0.7934], ["Hf", 0.4235, 0.2219, 0.5439], ["O", 0.6159, 0.1264, 0.8327], ["O", 0.9148, 0.6569, 0.5232], ["Hf", 0.5956, 0.7397, 0.4473], ["B", 0.0503, 0.3223, 0.5147], ["O", 0.881, 0.5611, 0.3635], ["B", 0.1497, 0.1955, 0.5681], ["O", 0.915, 0.7356, 0.2679], ["O", 0.4694, 0.1822, 0.6155], ["O", 0.0207, 0.2693, 0.3162], ["O", 0.6151, 0.8871, 0.6896], ["O", 0.6083, 0.6132, 0.3847], ["B", 0.8254, 0.8184, 0.8469], ["O", 0.1355, 0.1706, 0.621], ["B", 0.6249, 0.5306, 0.6107], ["O", 0.9885, 0.9972, 0.4861], ["B", 0.6518, 0.2985, 0.7419], ["Hf", 0.0694, 0.7354, 0.814], ["O", 0.5816, 0.0715, 0.6606], ["Hf", 0.5707, 0.0069, 0.3935], ["O", 0.9966, 0.1492, 0.4182], ["B", 0.6009, 0.8182, 0.8751], ["O", 0.1207, 0.3055, 0.5597], ["N", 0.6056, 0.1865, 0.434], ["B", 0.0609, 0.5605, 0.6139], ["O", 0.6672, 0.8682, 0.5992], ["O", 0.4551, 0.5163, 0.4871], ["N", 0.14, 0.0217, 0.3418], ["Hf", 0.6426, 0.5548, 0.8461], ["B", 0.129, 0.0377, 0.4936], ["O", 0.6692, 0.1845, 0.526], ["N", 0.3942, 0.8758, 0.709], ["B", 0.2736, 0.7863, 0.7267], ["O", 0.5486, 0.0764, 0.3269], ["B", 0.0149, 0.8443, 0.2399], ["O", 0.0526, 0.4768, 0.6576], ["N", 0.7614, 0.652, 0.5952], ["O", 0.5626, 0.7981, 0.5167], ["N", 0.4214, 0.0562, 0.5017], ["O", 0.1942, 0.6693, 0.2383], ["Hf", 0.4626, 0.4354, 0.3468], ["B", 0.0522, 0.2529, 0.7469], ["B", 0.6847, 0.861, 0.6519], ["B", 0.2172, 0.4492, 0.798], ["O", 0.1811, 0.6784, 0.6008], ["O", 0.3091, 0.3766, 0.6898], ["O", 0.1782, 0.0138, 0.7057], ["B", 0.9044, 0.4498, 0.3629], ["N", 0.6897, 0.7545, 0.8705], ["N", 0.0765, 0.1699, 0.7853], ["Hf", 0.1155, 0.3437, 0.3954], ["Hf", 0.3257, 0.0362, 0.3363], ["O", 0.7089, 0.4409, 0.8813], ["B", 0.2026, 0.7907, 0.2559], ["B", 0.1413, 0.2839, 0.2923], ["O", 0.1195, 0.3917, 0.4735], ["O", 0.9466, 0.5153, 0.8091], ["B", 0.697, 0.0923, 0.8633], ["N", 0.5317, 0.4455, 0.5685], ["N", 0.8628, 0.8757, 0.3473], ["O", 0.6904, 0.6295, 0.5051], ["O", 0.5951, 0.505, 0.6631], ["O", 0.2771, 0.8602, 0.2986], ["B", 0.5312, 0.1612, 0.6561], ["O", 0.5521, 0.2489, 0.7015], ["H", 0.2497, 0.6436, 0.2596], ["H", 0.2215, 0.1948, 0.2422], ["H", 0.3969, 0.1196, 0.235], ["H", 0.7028, 0.2176, 0.2019], ["H", 0.3779, 0.384, 0.8794], ["H", 0.2871, 0.8578, 0.8801], ["H", 0.8957, 0.2146, 0.9037], ["H", 0.9208, 0.0338, 0.87]]}, "structure_after_r2scan": {"lattice_angstrom": [[11.0, 0.0, 0.0], [-5.5, 9.526, 0.0], [0.0, 0.0, 25.575]], "sites_fractional": [["Mo", 0.1718, 0.728, 0.0559], ["S", 0.839, 0.3945, 0.9951], ["S", 0.8394, 0.3962, 0.1171], ["Mo", 0.339, 0.0616, 0.0563], ["S", 0.0052, 0.7284, 0.9944], ["S", 0.0042, 0.7275, 0.1166], ["Mo", 0.1722, 0.2278, 0.0568], ["S", 0.8386, 0.8953, 0.9947], ["S", 0.8381, 0.8947, 0.1167], ["Mo", 0.3384, 0.5614, 0.0565], ["S", 0.0064, 0.2283, 0.9956], ["S", 0.0048, 0.2281, 0.1175], ["Mo", 0.5053, 0.8948, 0.0565], ["S", 0.1724, 0.5614, 0.9949], ["S", 0.1718, 0.5618, 0.1172], ["Mo", 0.5053, 0.3951, 0.0563], ["S", 0.1726, 0.0621, 0.9952], ["S", 0.1721, 0.0606, 0.1173], ["Mo", 0.6721, 0.7283, 0.056], ["S", 0.3376, 0.394, 0.9958], ["S", 0.3388, 0.3949, 0.1178], ["Mo", 0.8384, 0.0615, 0.0561], ["S", 0.5054, 0.7282, 0.9956], ["S", 0.5056, 0.7281, 0.1175], ["Mo", 0.6722, 0.2286, 0.0564], ["S", 0.3393, 0.8953, 0.9952], ["S", 0.3382, 0.8943, 0.1174], ["Mo", 0.8383, 0.5615, 0.0556], ["S", 0.5056, 0.2285, 0.9951], ["S", 0.5054, 0.2284, 0.1175], ["Mo", 0.0051, 0.8949, 0.0559], ["S", 0.6712, 0.5616, 0.9949], ["S", 0.6726, 0.5619, 0.1172], ["Mo", 0.0057, 0.3953, 0.0562], ["S", 0.6713, 0.062, 0.9956], ["S", 0.6722, 0.0613, 0.1174], ["B", 0.5611, 0.5082, 0.5222], ["N", 0.7961, 0.8178, 0.6667], ["N", 0.4819, 0.2483, 0.3677], ["O", 0.314, 0.1772, 0.7711], ["O", 0.6182, 0.3629, 0.7825], ["O", 0.1389, 0.8382, 0.2295], ["O", 0.2546, 0.3534, 0.3199], ["B", 0.9183, 0.0047, 0.4484], ["N", 0.8624, 0.7137, 0.816], ["O", 0.1783, 0.9348, 0.7941], ["B", 0.5227, 0.2394, 0.4214], ["O", 0.0091, 0.2008, 0.696], ["B", 0.9924, 0.0498, 0.2363], ["O", 0.4846, 0.7818, 0.4107], ["Hf", 0.7876, 0.632, 0.3297], ["Hf", 0.1686, 0.3633, 0.6417], ["N", 0.2629, 0.5394, 0.8361], ["O", 0.8812, 0.2299, 0.5186], ["O", 0.4079, 0.1544, 0.2683], ["O", 0.7315, 0.9859, 0.3508], ["N", 0.7766, 0.9023, 0.4329], ["O", 0.1023, 0.387, 0.7602], ["B", 0.8009, 0.6456, 0.5403], ["O", 0.9848, 0.9268, 0.2216], ["B", 0.3972, 0.568, 0.8624], ["O", 0.2876, 0.5354, 0.6021], ["O", 0.7804, 0.3046, 0.7461], ["B", 0.3129, 0.9813, 0.4592], ["O", 0.9646, 0.4978, 0.5793], ["O", 0.8011, 0.3017, 0.3399], ["O", 0.9902, 0.8667, 0.6143], ["B", 0.7915, 0.9171, 0.3757], ["O", 0.8309, 0.4153, 0.5041], ["N", 0.1489, 0.6869, 0.7475], ["B", 0.7897, 0.2782, 0.5158], ["B", 0.3136, 0.6876, 0.8562], ["O", 0.872, 0.0557, 0.2413], ["N", 0.9286, 0.96, 0.8415], ["N", 0.7147, 0.2175, 0.242], ["O", 0.3483, 0.9511, 0.4101], ["Hf", 0.0247, 0.0018, 0.6726], ["N", 0.4512, 0.4808, 0.8766], ["N", 0.2131, 0.1338, 0.5338], ["O", 0.9318, 0.9292, 0.7475], ["O", 0.4331, 0.7849, 0.5922], ["O", 0.3009, 0.3749, 0.7886], ["B", 0.4111, 0.3781, 0.4554], ["N", 0.8386, 0.2107, 0.8779], ["B", 0.8513, 0.7717, 0.6232], ["O", 0.323, 0.3686, 0.4156], ["B", 0.5315, 0.9375, 0.6882], ["B", 0.3078, 0.6691, 0.5997], ["B", 0.9143, 0.5272, 0.5347], ["O", 0.8714, 0.5955, 0.7125], ["O", 0.5936, 0.577, 0.7647], ["O", 0.0178, 0.4304, 0.3857], ["B", 0.2283, 0.0298, 0.7562], ["N", 0.4557, 0.7175, 0.8694], ["Hf", 0.79, 0.7048, 0.7379], ["Hf", 0.4792, 0.3977, 0.7233], ["B", 0.5565, 0.8088, 0.5687], ["Hf", 0.804, 0.1398, 0.2919], ["B", 0.0036, 0.9345, 0.3445], ["Hf", 0.6201, 0.2771, 0.2972], ["O", 0.6673, 0.9536, 0.8798], ["N", 0.6201, 0.4643, 0.2954], ["O", 0.181, 0.9674, 0.4628], ["B", 0.2301, 0.2319, 0.7849], ["N", 0.4771, 0.2968, 0.4647], ["Hf", 0.7755, 0.3307, 0.839], ["B", 0.556, 0.118, 0.488], ["Hf", 0.974, 0.4969, 0.7314], ["N", 0.1255, 0.176, 0.2483], ["N", 0.2349, 0.7543, 0.8651], ["B", 0.9813, 0.0123, 0.7917], ["Hf", 0.4277, 0.2055, 0.5463], ["O", 0.6274, 0.1235, 0.8322], ["O", 0.9239, 0.6543, 0.525], ["Hf", 0.5909, 0.717, 0.4484], ["B", 0.0251, 0.2879, 0.5139], ["O", 0.8766, 0.5365, 0.3642], ["B", 0.1456, 0.1796, 0.5685], ["O", 0.9145, 0.7151, 0.2695], ["O", 0.4614, 0.1671, 0.62], ["O", 0.0145, 0.2433, 0.3168], ["O", 0.6215, 0.8823, 0.69], ["O", 0.6048, 0.5942, 0.3849], ["B", 0.8295, 0.8109, 0.8456], ["O", 0.1525, 0.1673, 0.6223], ["B", 0.6284, 0.5225, 0.6105], ["O", 0.9881, 0.9908, 0.4906], ["B", 0.6541, 0.2975, 0.7446], ["Hf", 0.0756, 0.7303, 0.8155], ["O", 0.5848, 0.068, 0.6648], ["Hf", 0.5612, 0.9853, 0.3937], ["O", 0.9894, 0.1204, 0.416], ["B", 0.6061, 0.8114, 0.8741], ["O", 0.0828, 0.2631, 0.5611], ["N", 0.6014, 0.1638, 0.4353], ["B", 0.07, 0.5573, 0.6145], ["O", 0.676, 0.8673, 0.5993], ["O", 0.456, 0.4979, 0.4877], ["N", 0.1392, 0.0106, 0.341], ["Hf", 0.647, 0.5444, 0.8458], ["B", 0.1295, 0.0305, 0.4947], ["O", 0.6497, 0.1879, 0.5295], ["N", 0.3998, 0.8677, 0.7113], ["B", 0.2774, 0.7788, 0.728], ["O", 0.5497, 0.0593, 0.3269], ["B", 0.0112, 0.8256, 0.2408], ["O", 0.0545, 0.4716, 0.6583], ["N", 0.7645, 0.6444, 0.5946], ["O", 0.5625, 0.7768, 0.5189], ["N", 0.4119, 0.0338, 0.5023], ["O", 0.1738, 0.6452, 0.2439], ["Hf", 0.46, 0.4172, 0.3465], ["B", 0.0541, 0.2448, 0.7454], ["B", 0.6921, 0.8568, 0.6522], ["B", 0.2188, 0.4416, 0.7967], ["O", 0.1894, 0.6817, 0.6068], ["O", 0.3135, 0.3836, 0.6883], ["O", 0.1887, 0.0094, 0.7052], ["B", 0.9019, 0.4258, 0.3643], ["N", 0.6938, 0.7472, 0.8687], ["N", 0.0809, 0.1619, 0.7829], ["Hf", 0.1109, 0.3168, 0.3953], ["Hf", 0.3228, 0.0223, 0.336], ["O", 0.7161, 0.4357, 0.8829], ["B", 0.1969, 0.7741, 0.2593], ["B", 0.1347, 0.2589, 0.2922], ["O", 0.1058, 0.3532, 0.4741], ["O", 0.9529, 0.5105, 0.8099], ["B", 0.7057, 0.0868, 0.8638], ["N", 0.5354, 0.4328, 0.5694], ["N", 0.8618, 0.8565, 0.3478], ["O", 0.6939, 0.6127, 0.5043], ["O", 0.599, 0.5001, 0.6634], ["O", 0.2781, 0.8443, 0.3008], ["B", 0.5296, 0.1534, 0.6603], ["O", 0.5535, 0.2461, 0.7042], ["H", 0.2219, 0.6132, 0.2665], ["H", 0.2138, 0.1728, 0.2401], ["H", 0.397, 0.1061, 0.2355], ["H", 0.728, 0.2216, 0.2028], ["H", 0.3805, 0.3771, 0.8802], ["H", 0.2923, 0.8478, 0.8838], ["H", 0.9037, 0.2106, 0.9057], ["H", 0.9278, 0.0269, 0.8685]]}, "definitions": "The barrier for holes is the channel's valence edge less the insulator's, and that for electrons is the insulator's conduction edge less the channel's. By our own rule, the glass's valence edge passes over one filled level for every 20 anions, which in oxides usually puts it 0.2 to 0.7 eV under the highest, and with nitrogen can put it further. Its conduction edge passes over up to as many empty levels that are spread over fewer than ten atoms.", "run_times": ["r²SCAN and HSE06 on the channel in our DFT code, 2 runs (3 to 12 atoms): 8 to 30 s each on 16 vCPUs (AMD EPYC, Intel Xeon).", "melt, quench and vibrations of the glass with PET-MAD, 6 runs (122 atoms): 2,668 to 2,915 s each on 4 vCPUs (AMD EPYC).", "r²SCAN relaxation of the glass in our DFT code, 6 runs (122 atoms): 206 to 900 s each on 16 vCPUs (AMD EPYC).", "levels of the glass in our DFT code, once with HSE06 and twice with dielectric-dependent PBE0, 6 runs (122 atoms): 377 to 585 s each on 16 vCPUs (AMD EPYC, Intel Xeon).", "melt and quench of the film with PET-MAD, 16 runs (148 atoms): 1,436 to 3,678 s each on 4 vCPUs (AMD EPYC, Intel Xeon).", "relaxation of the sheet on the film with PET-MAD and D3, 16 runs (184 atoms): 449 to 815 s each on 4 vCPUs (AMD EPYC).", "r²SCAN+rVV10 relaxation of the stack in our DFT code, 16 runs (184 atoms): 86 to 371 s each on 16 vCPUs (AMD EPYC, Intel Xeon)."]}